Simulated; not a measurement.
{"formula": "CaAl2S4", "space_group": "Cccm", "property": "relaxed structure and formation energy", "method": {"name": "r²SCAN", "program": "dft", "known_error": "On compounds other than oxides and halides in our tests, it missed measured formation enthalpies by 0.06 eV per atom and volumes by 1.6% on average. Its competing phases and elements may have used any of our builds. Put on one zero, their energies agreed within 0.13 meV per atom in nine of ten, but about one magnetic run in fifty ended in another state."}, "notes": ["A learned potential took the relaxation's first steps, and DFT finished it. No distortion of lower symmetry was looked for, except any that an order of spins or orbitals brings, so the crystal may be unstable against one.", "The hull is built from a list of measured and predicted phases of these elements, in the same method. Most of those were relaxed by a learned potential and then loosely by DFT, which in a few left the potential's cell as it was.", "A label such as S1 counts that element's sites, in the structure's order.", "The formation energy is relative to fcc Ca, fcc Al and orthorhombic S₈.", "The gap in r²SCAN is typically 20 to 30% too narrow, by our tests."], "values": {"formation_energy_eV_per_atom": -1.625, "energy_above_hull_meV_per_atom": 14, "cohesive_energy_eV_per_atom": 4.64, "band_gap_eV": 4.11, "gap_is_direct": false, "least_direct_gap_eV": 4.16, "density_g_per_cm3": 2.4, "volume_Å3_per_atom": 22.02, "magnetic_order": "none", "dimensions_of_bonding": 3, "is_polar": false, "nearest_neighbours_Å": {"Al–S": 2.24, "Ca–S": 3.01}, "neighbours": {"Ca": "8 S (4 at 3.01 and 4 at 3.07 Å)", "Al": "4 S (1 at 2.24, 2 at 2.26 and 1 at 2.29 Å) [AlS₄ tetrahedron, angles 97 to 121°]", "S1": "2 Al at 2.26 Å (82° apart) and 2 Ca at 3.07 Å", "S2": "2 Al at 2.24 and 2.29 Å (83° apart) and 2 Ca at 3.01 Å"}, "shortest_distances_of_other_pairs_Å": {"Al–Al": 2.97, "Ca–Al": 3.7}, "lowest_mixture_of_other_formulas": [{"formula": "Al2S3", "space_group": "I4_1/amd", "share_of_atoms": 0.714, "formation_energy_eV_per_atom": -1.244, "structure_is_from": "the Materials Project"}, {"formula": "CaS", "space_group": "Fm-3m", "share_of_atoms": 0.286, "formation_energy_eV_per_atom": -2.461, "structure_is_from": "the Materials Project"}], "energy_above_that_mixture_meV_per_atom": -33}, "measured": ["Measured on CaAl2S4 (Fddd): band gap 4.63 eV (single crystal, 300 K, optical energy gap).", "Measured on CaAl2S4 (Fddd): band gap 4.83 eV (single crystal, 13 K, optical absorption).", "Measured on CaAl2S4 (Fddd): optical gap 4.83 eV (at 13 K, by optical absorption, on a single crystal)."], "structure": {"cell": {"a": 5.938, "b": 10.189, "c": 10.188}, "sites": [["Ca", "4a", 0, 0, 0.25], ["Al", "8l", 0.0012, 0.2631, 0], ["S", "8k", 0.25, 0.25, 0.1674], ["S", "8l", 0.23, 0.9163, 0]], "relaxed_in": "r²SCAN", "before_relaxation": {"source": "a calculated one from the Alexandria database", "space_group": "Cccm", "cell": {"a": 5.965, "b": 10.226, "c": 10.24}, "sites": [["Ca", "4a", 0, 0, 0.25], ["Al", "8l", 0.0014, 0.2633, 0], ["S", "8k", 0.25, 0.25, 0.1678], ["S", "8l", 0.2292, 0.9168, 0]]}}, "notes_on_the_results": {"notes": ["Through its 8 S, Ca shares edges with 2 Ca and 4 Al, and corners with 4 Ca and 8 Al. Through its 4 S, Al shares edges with 2 Ca and 2 Al, and corners with 4 Ca.", "The crystal lies 14 meV per atom above another structure of this formula, one from the Materials Project in space group Fddd. That structure has a formation energy of −1.638 eV per atom and 21.9 Å³ per atom, and is listed with 56 atoms in its primitive cell. On its own mesh of k-points, that structure's gap is 3.9 eV in r²SCAN. The Materials Project or the COD lists a sample in that space group.", "The relaxed crystal is itself among the listed phases, one built by analogy with a form of SrAl₂S₄.", "No moments survive from a start with parallel spins.", "The band gap is indirect, from the zone-boundary point k = (0, 0, 0.5) to Γ. The least direct gap lies at a point near k = (0, 0, 0.17). Here k is in the reciprocal axes of the conventional cell."]}, "run_times": {"relaxation_and_ground_state": ["The learned potential PET-MAD, first guess at the structure, which DFT may not use (14 atoms): 11 s on 4 vCPUs (AMD EPYC).", "r²SCAN single point, 2 runs (14 atoms): 13 s (32 k-points, spin-polarised) and 13 s (120 k-points) on 4 vCPUs (AMD EPYC).", "r²SCAN relaxation (14 atoms, 32 k-points, 4 steps): 12 s on 4 vCPUs (AMD EPYC).", "r²SCAN single point with band energies (14 atoms, 32 k-points, bands at 56 k-points): 8 s on 16 vCPUs (AMD EPYC).", "r²SCAN single point with band energies, 2 runs (14 atoms, 32 k-points): 7 s (bands at 7 k-points) and 10 s (bands at 15 k-points) on 4 vCPUs (AMD EPYC).", "Together these used 6.5 vCPU-minutes."]}}